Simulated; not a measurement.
{"property": "formation energy and charge levels of a defect in a 2D semiconductor or insulator", "host": "monolayer SnS₂ (1T)", "formula": "SnS2", "defect": "In on a site of Sn", "symbol": "In_Sn", "series": ["Atoms on a site of Sn, in monolayer SnS₂, with what is put in changing", "Monolayers with In on the site of a cation, with the host changing"], "method": "Plane-wave PAW DFT in our DFT code, on a free-standing monolayer that repeats only in its plane, with no symmetry and no vibrations. r²SCAN+rVV10 made 73 rough relaxations in a cell of 36 sites at one k-point, from different sites, remade bonds, random moves and net spins, and from the lowest neutral shapes among 120 relaxations in the learned potential PET-MAD and in another. r²SCAN+rVV10 relaxed the lowest few at each charge in the main cell of 108 sites at Γ, and HSE06, which has no dispersion here, relaxed the lowest few of those, and each charge's shape at the next. r²SCAN+rVV10 also tried HSE06's lowest. rev-vdW-DF2 relaxed only r²SCAN+rVV10's lowest, or failing that HSE06's. Each of these three functionals has its own lattice, which is held. Forces were brought under 0.025 eV/Å. The charges from −2 to +2 were tried. The screened hybrid is a single point on HSE06's structure. It is r²SCAN with a share of exact exchange that follows the sheet's calculated screening, from 13% at short range to 100% at long range. Spin–orbit coupling is only in the values that name it, which are single points with any moment along the normal. Each listed charge's lowest state in the main cell was tested by our DFT code's search for lower electronic states. A charged cell is corrected to a lone defect by our own form of the dielectric-slab correction (after Komsa and others, Phys. Rev. X 4, 031044), with r²SCAN+rVV10's static polarisabilities and the far atoms' potentials.", "lab_check_and_known_error": "This kind missed its lab check for levels, sites and ionisation energies, and passed it for the type of doping. The levels were measured by tunnelling in Mo and W dichalcogenides on substrates, while these sheets are free, and are themselves uncertain by 0.1 to 0.35 eV. With spin–orbit shifts added, HSE06's one-electron levels missed 21 measured depths by 0.30 eV on average (14% of the gap, against a mark of 10%), mostly by being shallower, and ordered 87% of clearly different pairs rightly. Its charge transition levels missed 12 by 0.29 eV (15%), the screened hybrid's by 0.27 (14%), and both ordered only 55% rightly. HSE06 had the measured type of doping in 24 of 26 cases, and the site, shape or spin in 10 of 14, some of them measured on thicker crystals, and two hosts' ionisation energies missed by 3% on average. Before doubtful measurements were set aside those were 25 of 29, 10 of 15 and, for three hosts, 6%. No formation energy was checked against a measurement. In r²SCAN+rVV10, and mostly in Mo and W dichalcogenides, a cell about twice as large moved formation energies and levels by 0.02 eV on average (under 1% of the mean energy or gap), though a shallow carrier's can move by 0.2. In that functional VASP repeated 49 formation energies to 0.02 eV on average (0.7% of their mean size), and 99 levels to under 0.01 eV (0.3% of the gap). In 59 cases from across this kind, a search with three times the starts found an HSE06 state that was over 0.1 eV lower (4% of a typical gap) at 10 of 195 charges, by up to 0.85 eV, though at none in a Mo or W dichalcogenide.", "definitions": "A defect counts as named while its guests stay near their sites and no other atom leaves its own by most of a bond. Other defects of the same atoms, such as swaps, weren't searched in full. Charge transition levels are thermodynamic, between the lowest shapes and spins found at each charge, and include the weakly screened energy of charging a sheet in vacuum. Of the band gaps, only the screened hybrid's and G₀W₀'s have that energy too, so a level just beyond another method's edge (a negative depth) can be inside a free sheet's gap. The screened hybrid's depths can be a few tenths of an eV too large, as its gap is mostly wider than G₀W₀'s and lacks spin–orbit coupling. A substrate or a dielectric would narrow the gap, and make donors and acceptors shallower. A carrier spreads over the cell if its mean weight on the outer half of the atoms is over 60% of that on all. A charge that is only such a carrier isn't counted, and a method that doesn't hold a charge has no value for its levels. A defect that is positive at mid-gap acts as a donor, and one that is negative as an acceptor, while a neutral one may still be a deep trap. There two charges are given where a level lies within 0.1 eV, and a neutral defect's spread carrier counts as given up. The screening length is 2π times the in-plane polarisability. One-electron levels are Kohn–Sham eigenvalues above that method's valence band, aligned by the far atoms with no charge correction. They're among the ten bands on either side of the last filled one, less those that spread over the cell. Without spin or spin–orbit coupling each holds two electrons. HSE06's solid reservoirs have r²SCAN+rVV10's cells, which are scaled to its own minimum unless they hold layers, chains or molecules. In a limit that is rich in one of the host's elements, the monolayer sets the other's, and no further compound is considered. A method in which the monolayer is unstable against its elements has no such limits. Heights count from the bent sheet, and nearest atoms are in Å from the defect's middle, with z along the normal. Moments are Hirshfeld's. A small v is a vacancy.", "notes": ["At the charge -2, r²SCAN+rVV10 didn't hold a further electron at the defect.", "In the screened hybrid the charge +2 isn't listed as stable, since it's the lowest only at Fermi levels where the perfect sheet itself traps carriers, or within 0.05 eV of those."], "host_values": {"lattice_constants_Å": {"HSE06": [3.66], "r²SCAN+rVV10": [3.655], "rev-vdW-DF2": [3.683]}, "bonds_in_HSE06_Å": {"Sn–S": [2.56]}, "band_gap_eV": {"HSE06": 2.52, "screened hybrid": 3.58, "r²SCAN+rVV10": 1.95, "rev-vdW-DF2": 1.48, "r²SCAN+rVV10 with spin–orbit coupling": 1.96, "G₀W₀ from r²SCAN, on HSE06's structure": 3.38}, "valence_band_from_the_vacuum_eV": {"HSE06": -7.44, "screened hybrid": -8.03, "r²SCAN+rVV10": -7.11, "rev-vdW-DF2": -6.95, "r²SCAN+rVV10 with spin–orbit coupling": -7.11}, "static_screening_length_in_r²SCAN+rVV10_Å": 46.2, "carriers_trapped_by_the_perfect_sheet": {"about": "In the same cells and methods, the sheet with no defect was searched for a pair of holes or of electrons that traps itself, from joined atoms and broken bonds, and in HSE06 for a single carrier, from a few distortions. A positive depth means that they are lower trapped than in the band, and a negative one that the state is metastable. No barrier to trapping was calculated, and none of this was checked against a measurement.", "states": [{"carriers": "two holes", "structure_in_HSE06": "Of the host's atoms, these have drawn together: S–S from 3.66 to 2.11 Å. Of the host's atoms, these have drawn apart: S–Sn from 2.56 to 3.73 Å and S–Sn from 2.56 to 3.74 Å. The sheet bends by 0.2 Å across the cell.", "transition": "(+2/0)", "above_the_valence_band_eV": {"HSE06": 0.08, "screened hybrid": 0.51, "r²SCAN+rVV10": -0.37}}]}, "formation_energy_eV_per_formula_unit": {"HSE06": -1.36, "r²SCAN+rVV10": -1.38, "rev-vdW-DF2": -1.11}}, "formation_energy_when_neutral_eV": {"from solid In (I4/mmm) and α-Sn": {"HSE06": 1.13, "r²SCAN+rVV10": 0.87, "rev-vdW-DF2": 0.87}, "on the two limits": "They are lower bounds, since a guest's own compounds with the host's elements may form first, which can raise them by several eV.", "Sn-rich, with In from solid In (I4/mmm)": {"HSE06": 1.13, "r²SCAN+rVV10": 0.87, "rev-vdW-DF2": 0.87}, "S-rich, with In from solid In (I4/mmm)": {"HSE06": -0.23, "r²SCAN+rVV10": -0.51, "rev-vdW-DF2": -0.24}}, "charge_with_the_Fermi_level_at_mid_gap": {"HSE06": "-1", "screened hybrid": "-1", "r²SCAN+rVV10": "-1", "rev-vdW-DF2": "-1"}, "charges_stable_within_the_gap": {"HSE06": [1, -1], "screened hybrid": [1, -1]}, "charge_transition_levels": [{"transition": "(+2/+1)", "caution": "Some of these results are doubtful; see the notes after them.", "from_the_vacuum_eV": {"HSE06": -7.65, "screened hybrid": -7.78, "r²SCAN+rVV10": -7.72, "rev-vdW-DF2": -7.63, "r²SCAN+rVV10 with spin–orbit coupling": -7.72}, "above_the_valence_band_eV": {"HSE06": -0.21, "screened hybrid": 0.25, "r²SCAN+rVV10": -0.61, "rev-vdW-DF2": -0.69, "r²SCAN+rVV10 with spin–orbit coupling": -0.61}, "below_the_conduction_band_eV": {"HSE06": 2.73, "screened hybrid": 3.34, "r²SCAN+rVV10": 2.56, "rev-vdW-DF2": 2.17, "r²SCAN+rVV10 with spin–orbit coupling": 2.56}, "notes_on_the_results": {"caution": ["In HSE06 and the screened hybrid the perfect sheet's own level for trapped holes is deeper than this one or within 0.2 eV of it, so in this step the defect holds them little better, if at all. At the charge +2 the same atoms were 0.2 eV lower as another defect, in r²SCAN+rVV10's rough search, which isn't counted."]}}, {"transition": "(+1/0)", "from_the_vacuum_eV": {"HSE06": -6.18, "screened hybrid": -6.4, "r²SCAN+rVV10": -6.64, "rev-vdW-DF2": -6.56, "r²SCAN+rVV10 with spin–orbit coupling": -6.63}, "above_the_valence_band_eV": {"HSE06": 1.27, "screened hybrid": 1.63, "r²SCAN+rVV10": 0.47, "rev-vdW-DF2": 0.39, "r²SCAN+rVV10 with spin–orbit coupling": 0.48}, "below_the_conduction_band_eV": {"HSE06": 1.26, "screened hybrid": 1.96, "r²SCAN+rVV10": 1.48, "rev-vdW-DF2": 1.1, "r²SCAN+rVV10 with spin–orbit coupling": 1.48}, "notes_on_the_results": {"caution": ["In HSE06 the charge 0 is never the lowest (negative U)."]}}, {"transition": "(0/-1)", "from_the_vacuum_eV": {"HSE06": -6.82, "screened hybrid": -6.9, "r²SCAN+rVV10": -6.59, "rev-vdW-DF2": -6.46, "r²SCAN+rVV10 with spin–orbit coupling": -6.59}, "above_the_valence_band_eV": {"HSE06": 0.62, "screened hybrid": 1.13, "r²SCAN+rVV10": 0.53, "rev-vdW-DF2": 0.49, "r²SCAN+rVV10 with spin–orbit coupling": 0.52}, "below_the_conduction_band_eV": {"HSE06": 1.9, "screened hybrid": 2.46, "r²SCAN+rVV10": 1.43, "rev-vdW-DF2": 0.99, "r²SCAN+rVV10 with spin–orbit coupling": 1.43}, "notes_on_the_results": {"caution": ["In HSE06 the charge 0 is never the lowest (negative U)."]}}, {"transition": "(+1/-1)", "from_the_vacuum_eV": {"HSE06": -6.5, "screened hybrid": -6.65, "r²SCAN+rVV10": -6.61, "rev-vdW-DF2": -6.51, "r²SCAN+rVV10 with spin–orbit coupling": -6.61}, "above_the_valence_band_eV": {"HSE06": 0.94, "screened hybrid": 1.38, "r²SCAN+rVV10": 0.5, "rev-vdW-DF2": 0.44, "r²SCAN+rVV10 with spin–orbit coupling": 0.5}, "below_the_conduction_band_eV": {"HSE06": 1.58, "screened hybrid": 2.21, "r²SCAN+rVV10": 1.45, "rev-vdW-DF2": 1.05, "r²SCAN+rVV10 with spin–orbit coupling": 1.46}}], "agreement_of_the_methods": "HSE06, r²SCAN+rVV10 and rev-vdW-DF2 agree on the sign of the formation energy from the elements, and span 0.26 eV, or 23% of the largest. HSE06, screened hybrid, r²SCAN+rVV10 and rev-vdW-DF2 agree on its charge at mid-gap. From the vacuum, the 4 functionals' (+2/+1) levels span 0.15 eV, or 6% of HSE06's gap. From the vacuum, the 4 functionals' (+1/0) levels span 0.46 eV, or 18% of HSE06's gap. From the vacuum, the 4 functionals' (0/-1) levels span 0.44 eV, or 17% of HSE06's gap. From the vacuum, the 4 functionals' (+1/-1) levels span 0.15 eV, or 6% of HSE06's gap.", "states": [{"charge": 2, "method": "HSE06", "net_spin_μB": 1, "structure": "One S lies 0.66 Å outwards and 0.91 Å sideways from a site of S, with 1 S at 1.95 Å and 1 Sn at 2.76 Å. From it, that site's other neighbours are 1 Sn at 4.12 Å. One S lies 0.67 Å outwards and 0.91 Å sideways from a site of S, with 1 S at 1.95 Å and 1 Sn at 2.75 Å. From it, that site's other neighbours are 1 Sn at 4.13 Å. One In lies 0.76 Å along the normal and 0.20 Å sideways from a site of Sn, with 4 S at 2.47 (×3) and 2.54 Å. The sheet bends by 0.4 Å across the cell.", "largest_moments_μB": ["S 0.46", "S 0.46"], "Bader_charges_e": ["S -0.18", "S -0.18", "In +1.35"], "one_electron_levels_in_the_gap_eV": {"HSE06": ["1.58: down, empty, 94% on S"], "r²SCAN+rVV10 with spin–orbit coupling": ["0.75: empty"]}, "charge_correction_eV": 2.44, "nearest_atoms": ["S 0.98 0.52 -2.07", "S -0.98 0.53 -2.08", "In 0.00 -1.04 0.95", "S 0.00 -2.77 -0.91", "S 2.06 -1.96 1.95", "S -2.06 -1.96 1.94", "S 0.00 1.40 1.27", "Sn -1.75 2.46 -0.28", "Sn 1.75 2.46 -0.27", "Sn -3.88 -0.98 0.44", "Sn 3.88 -0.98 0.44", "S 0.00 3.66 -1.68", "S -3.48 1.30 1.27", "S 3.48 1.30 1.27", "S 3.58 -2.86 -1.14", "S -3.58 -2.86 -1.14", "Sn 1.83 -4.04 0.37", "Sn -1.83 -4.04 0.37", "S 5.41 0.09 -1.35", "S -5.41 0.09 -1.35", "S 3.66 3.35 -1.63", "S -3.66 3.35 -1.63"]}, {"charge": 1, "method": "HSE06", "net_spin_μB": 0, "structure": "One In lies 0.32 Å along the normal and 0.05 Å sideways from a site of Sn, with 6 S at 2.54 (×2), 2.56, 2.60 and 2.74 (×2) Å. Of the host's atoms, these have drawn together: S–S from 3.66 to 2.10 Å. Of the host's atoms, these have drawn apart: S–Sn from 2.56 to 3.75 Å and S–Sn from 2.56 to 3.76 Å. The sheet bends by 0.2 Å across the cell.", "Bader_charges_e": ["In +1.43"], "one_electron_levels_in_the_gap_eV": {"HSE06": ["0.03: filled, 93% on S, 7% on Sn", "0.18: filled, 93% on S"], "r²SCAN+rVV10 with spin–orbit coupling": ["0.02 (×2): filled", "0.21 (×2): filled"]}, "charge_correction_eV": 0.59, "nearest_atoms": ["In 0.00 0.00 0.45", "S 0.63 -1.57 -1.70", "S 1.68 0.25 -1.70", "S -1.77 1.02 -1.16", "S -1.87 -1.17 1.72", "S 0.08 2.20 1.72", "S 2.03 -1.17 1.49", "Sn -1.82 3.14 0.21", "Sn -3.63 0.00 0.21", "Sn 2.01 -3.14 -0.11", "Sn 3.73 -0.17 -0.12", "Sn -2.00 -3.28 0.38", "Sn 1.84 3.37 0.37"], "next_states_found": [{"higher_by_eV": {"HSE06": 0.09}, "net_spin_μB": 0, "structure": "One S lies 0.74 Å beyond the sheet's outer plane of atoms, with 1 S at 2.03 Å and 1 In at 2.47 Å. One In lies 0.19 Å sideways from a site of Sn, with 5 S at 2.48 (×2), 2.50 and 2.64 (×2) Å. From it, that site's other neighbours are 1 S at 3.26 Å. A site of S is empty, and around it Sn–Sn is 4.19 Å, against 3.66 Å in the perfect sheet. Those two sites are 2.56 Å apart. The sheet bends by 0.2 Å across the cell."}, {"higher_by_eV": {"HSE06": 1.33}, "net_spin_μB": 2, "structure": "One In lies on a site of Sn, with 6 S at 2.60 Å."}]}, {"charge": 0, "method": "HSE06", "net_spin_μB": 1, "structure": "One In lies on a site of Sn, with 6 S at 2.61 (×4) and 2.63 (×2) Å.", "largest_moments_μB": ["S 0.21", "S 0.21", "S 0.13", "S 0.13"], "Bader_charges_e": ["In +1.40"], "one_electron_levels_in_the_gap_eV": {"HSE06": ["0.15: down, filled, 92% on S, 5% on Sn", "0.43: down, empty, 92% on S"], "r²SCAN+rVV10 with spin–orbit coupling": ["0.10: filled", "0.17: filled", "0.20: empty"]}, "nearest_atoms": ["In 0.00 0.00 0.00", "S -0.02 -2.16 -1.45", "S 0.02 2.17 1.45", "S -1.89 1.08 -1.43", "S 1.90 -1.08 1.43", "S 1.86 1.08 -1.50", "S -1.86 -1.09 1.50", "Sn 1.84 3.16 -0.06", "Sn -1.84 -3.16 0.05", "Sn 3.66 0.02 -0.09", "Sn -3.66 -0.02 0.09", "Sn 1.82 -3.17 -0.03", "Sn -1.82 3.18 0.03"], "next_states_found": [{"higher_by_eV": {"HSE06": 0.87}, "net_spin_μB": 1, "structure": "One In lies 0.34 Å along the normal and 0.06 Å sideways from a site of Sn, with 6 S at 2.53 (×2), 2.56, 2.61 and 2.74 (×2) Å. Of the host's atoms, these have drawn together: S–S from 3.66 to 2.10 Å. Of the host's atoms, these have drawn apart: S–Sn from 2.56 to 3.69 Å and S–Sn from 2.56 to 3.70 Å. The sheet bends by 0.2 Å across the cell."}]}, {"charge": -1, "method": "HSE06", "net_spin_μB": 0, "structure": "One In lies on a site of Sn, with 6 S at 2.63 Å.", "Bader_charges_e": ["In +1.45"], "one_electron_levels_in_the_gap_eV": {"HSE06": ["0.21 (×2): filled, 92% on S, 5% on Sn"], "r²SCAN+rVV10 with spin–orbit coupling": ["0.25 (×4): filled"]}, "charge_correction_eV": 0.61, "nearest_atoms": ["In 0.00 0.00 0.00", "S -1.89 -1.09 1.45", "S 0.00 2.18 1.47", "S 1.89 -1.09 1.46", "S 1.89 1.09 -1.46", "S -1.89 1.09 -1.47", "S 0.00 -2.18 -1.47", "Sn -1.82 3.15 0.00", "Sn 1.82 -3.15 0.00", "Sn 3.63 0.00 0.00", "Sn 1.82 3.15 0.00", "Sn -1.82 -3.15 -0.01", "Sn -3.63 0.00 -0.01"]}], "lowest_neutral_shapes_of_the_search": [{"method": "r²SCAN+rVV10, roughly, in the small cell", "above_the_lowest_eV": 0.0, "net_spin_μB": 1, "structure": "One In lies on a site of Sn, with 6 S at 2.62 Å."}, {"method": "r²SCAN+rVV10, roughly, in the small cell", "above_the_lowest_eV": 1.22, "net_spin_μB": 1, "structure": "One S lies 0.62 Å beyond the sheet's outer plane of atoms, with 1 S at 2.05 Å and 1 In at 2.52 Å. One In lies 0.18 Å along the normal and 0.12 Å sideways from a site of Sn, with 5 S at 2.51 (×3), 2.56 and 2.67 Å. From it, that site's other neighbours are 1 S at 3.25 Å. A site of S is empty, and around it Sn–Sn is 3.92 Å, against 3.66 Å in the perfect sheet. Those two sites are 2.58 Å apart."}], "run_times": ["r²SCAN+rVV10 single point in our DFT code (36 atoms): 12 s on 4 vCPUs (AMD EPYC).", "r²SCAN+rVV10 rough relaxations of the search, up to eight in turn, in our DFT code, 17 runs (36 atoms): 26 to 538 s each on 4 vCPUs (AMD EPYC, Intel Xeon).", "relaxations with a learned potential, and not DFT (36 atoms): 9 s on one shared H100.", "relaxations with the learned potential PET-MAD, and not DFT (36 atoms): 111 s on 16 vCPUs (AMD EPYC).", "r²SCAN+rVV10 single point in our DFT code, 6 runs (108 atoms): 27 to 99 s each on 16 vCPUs (AMD EPYC).", "r²SCAN+rVV10 relaxation in our DFT code, 8 runs (108 atoms): 79 to 228 s each on 16 vCPUs (AMD EPYC, Intel Xeon).", "HSE06 single point in our DFT code (108 atoms): 14 s on one H100.", "HSE06 relaxation in our DFT code, 3 runs (108 atoms): 14 to 20 s each on one H200.", "HSE06 relaxation in our DFT code, 6 runs (108 atoms): 111 to 461 s each on 16 vCPUs (AMD EPYC, Intel Xeon).", "HSE06 relaxation in our DFT code (108 atoms): 23 s on one H100.", "HSE06 search for a lower electronic state in our DFT code, 2 runs (108 atoms): 24 to 27 s each on one H200.", "r²SCAN+rVV10 search for a lower electronic state in our DFT code, 4 runs (108 atoms): 99 to 184 s each on 16 vCPUs (AMD EPYC).", "screened hybrid single point in our DFT code (108 atoms): 26 s on one H200.", "screened hybrid single point with a search for a lower electronic state in our DFT code, 3 runs (108 atoms): 33 to 96 s each on one H100.", "rev-vdW-DF2 single point in our DFT code (108 atoms): 23 s on 16 vCPUs (AMD EPYC).", "rev-vdW-DF2 relaxation with a search for a lower electronic state in our DFT code, 4 runs (108 atoms): 46 to 216 s each on 16 vCPUs (AMD EPYC).", "r²SCAN+rVV10 spin–orbit single point in our DFT code (108 atoms): 13 s on one H200.", "r²SCAN+rVV10 spin–orbit single point with a search for a lower electronic state in our DFT code, 2 runs (108 atoms): 22 to 23 s each on one H200.", "HSE06 search for a lower electronic state in our DFT code, 2 runs (108 atoms): 1,540 to 1,761 s each on 16 vCPUs (AMD EPYC 9755, Intel Xeon).", "screened hybrid single point with a search for a lower electronic state in our DFT code (108 atoms): 1,439 s on 16 vCPUs (AMD EPYC).", "r²SCAN+rVV10 spin–orbit single point with a search for a lower electronic state in our DFT code (108 atoms): 122 s on 32 vCPUs (Intel Xeon).", "HSE06 search for a lower electronic state in our DFT code (108 atoms): 30 s on one H100.", "r²SCAN+rVV10 spin–orbit single point with a search for a lower electronic state in our DFT code (108 atoms): 13 s on one H100."]}